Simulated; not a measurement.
{"formula": "YGa2Al2", "space_group": "I4/mmm", "property": "optical response and colour of a metal", "method": {"name": "r²SCAN", "program": "dft", "known_error": "In our tests on 21 metals, its reflectance near 633 nm missed the measured one by 4 percentage points in the median, but by 19 to 28 in copper, TiN and AuAl₂, and in an earlier test by 38 in VN."}, "notes": ["The spectrum is that of independent particles, without local fields or spin–orbit coupling. The free electrons' damping isn't calculated, but taken as 0.1 eV. The transitions between bands are smeared by 0.1 eV, and their lifetimes, which would smooth peaks and dips, are left out.", "A reflectance is a flat surface's at normal incidence, and the colour is that of its mirror reflection in daylight. They and ε are means over polarisations. The film is free-standing and has that mean ε, and the sunlight is AM1.5G. The sphere is far smaller than the wavelength, and a value for a range is a mean over photon energy. The dip is the lowest clear local minimum from 390 to 750 nm, and its place is only rough.", "The lowest plasmon is taken as the first energy at which ε₁ rises through zero with an ε₂ under 2, or under 5 if that zero is sharp. The strongest peak of energy loss can lie far higher. Over 8 eV ε₁ often grazes zero, so the plasmon can be many eV wide, and another zero could have counted. Its energy hasn't been tested against measurement."], "values": {"unscreened_plasma_energy_of_free_electrons_eV": 5.75, "least_unscreened_plasma_energy_over_polarisations_eV": 5.36, "polarisation_of_plasmon_and_onset": "along c", "lowest_plasmon_eV": 14.32, "interband_onset_eV": null, "reflectance_percent": {"450 nm": 57, "550 nm": 58, "633 nm": 62, "650 nm": 63}, "permittivity_at_633_nm": {"ε1": -5.3, "ε2": 25}, "dip_in_reflectance": {"wavelength_nm": 410, "reflectance_percent": 54}, "interband_ε2": {"0.5 eV": 42, "0.75 eV": 34, "1 eV": 33, "1.25 eV": 37, "1.5 eV": 30, "2 eV": 24, "3 eV": 18, "5 eV": 7.4}, "plasmonic_quality_−ε1/ε2_at_633_nm": 0.21, "colour_CIELAB": {"L*": 81, "a*": 1, "b*": 2, "C*": 2}, "sunlight_absorbed_by_an_opaque_piece_percent": 36, "daylight_through_a_10_nm_film_percent": 19, "width_of_hyperbolic_range_eV": 0.0, "absorption_of_a_small_sphere_in_water_um2_per_um3": {"400 to 700 nm": 12, "700 to 1350 nm": 4.1}, "mean_interband_ε2_from_800_to_2500_nm": 34}, "structure": {"cell": {"a": 4.132, "c": 11.035}, "sites": [["Y", "2a", 0, 0, 0], ["Ga", "4e", 0, 0, 0.3898], ["Al", "4d", 0, 0.5, 0.25]], "relaxed_in": "r²SCAN", "starting_structure": "a calculated one from the Alexandria database"}, "ground_state": {"method": "r²SCAN", "program": "dft", "energy_above_hull_meV_per_atom": 27, "magnetic_order": "none"}, "notes_on_the_results": {"notes": ["The free electrons' plasma energy is 5.75 eV (5.4 across c and 6.5 along c). The plasmon is given for light polarised along c, where the crystal conducts best. With the transitions between bands, the lowest plasmon lies at 14.32 eV, where that polarisation's ε₁ rises through zero and ε₂, with the free electrons' part, is 0.10.", "For light polarised along c, the ε₂ of the transitions between bands is already over 1 at 0.3 eV, the lowest energy that is looked at, so no onset is given. A clear window, in which it stays under 1 just above the plasmon, is looked for only where the plasmon lies under 5 eV.", "The absorption of a small sphere of it in water has no strong, clear peak between 0.5 and 5 eV, but rises to 52 μm² per μm³ by 5 eV. The sphere's plasmon needs ε₁ near −3.5 and a small ε₂.", "From 1.04 eV to 1.33 eV, ε₁ is negative for one polarisation and positive for another, and that is the widest of several such stretches. But to count as hyperbolic it has to be larger in size than ε₂ in both, and no such range is 0.05 eV wide. Within that stretch it comes nearest at 1.16 eV, where ε is 5.3 + 34i across c and −24 + 46i along c."]}, "run_times": {"this_property": ["r²SCAN single point with independent-particle optics (5 atoms, 800 k-points, 400-point k-mesh for the optics, 56 bands, k·p interpolation between the k-points): 31 s on 4 vCPUs (AMD EPYC)."]}}